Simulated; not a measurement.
{"title": "Self-diffusion of Mo in Mo₂C, by Mo vacancies", "series": ["Guests in Mo₂C, on the Mo site"], "method": "Plane-wave PAW DFT in our DFT code, in a neutral periodic cell of the ideal crystal, of fixed size, at 0 K, with no zero-point energy or spin–orbit coupling. The learned potential PET-OMat-S 1.0 proposed starting structures, and gives none of the values. r²SCAN relaxed them with quicker settings: a 2×2×2 k-mesh, a smearing of 0.2 eV, coarser grids, larger cores for a host's late metals, and plane waves that fade out around 390 eV. r²SCAN's energies are single points at those structures, on a 6×6×5 mesh (interpolated from a coarser one) with that cutoff at 450 eV and a search for lower electronic and magnetic states, and are extrapolated from a smearing of 0.1 eV to none. PBEsol, RPBE and optB86b-vdW gave single points on the coarse mesh, with spin only where r²SCAN has moments and with those structures stretched to each one's own lattice, and take r²SCAN's correction for the mesh. HSE06 did likewise at r²SCAN's lattice, for r²SCAN's lowest form and highest saddle alone, though a hybrid on so coarse a mesh is unreliable in a conductor.", "search": "The potential found 54 forms and tried 162 paths between them. r²SCAN then made 24 relaxations, screened the saddles that could matter by single points, and made 20 climbing-image elastic bands, from bent starts. No saddle's vibrations were calculated. The search allows one vacancy, within 5.6 Å of the guest, and at most one host atom on a wrong site, so it leaves out clusters of vacancies. This is diffusion through the perfect lattice, while in a real film grain boundaries are often much faster.", "definitions": "The guest is one marked atom of the host's. The migration barrier is the highest saddle of the lowest path found on which the guest can travel without end, over the defect's lowest form. The activation energy also has the cost of making the vacancy. A removed host atom goes to a reservoir at either of two limits. Each is where the host meets that pure element (body-centred cubic Mo; diamond) or, if that comes first, where the other element's vacancies cost nothing. Each method has its own limits, which are named as in r²SCAN. These are outer bounds, which ignore antisites, the host's other compounds and any that the guest would form. A relaxation volume is by how much the defect would swell the crystal at a fixed shape (which the bulk modulus also assumes), and directions are on the conventional cell's three axes.", "known_errors": "Against measurements, the main method's activation energies with equilibrium vacancies, taken at a pure element's chemical potential or midway between the two and not at these records' narrower limits, were 51% off on average (2.25 eV, and at worst 101% too high, for Mo in MoSi₂) for 10 cases in TiC, ZrC, NbC, NiAl, MoSi₂, TiSi₂, CoSi₂ and TiN, and 9 were too high. That misses our mark for the values. The other functionals erred alike. The cell's size and the search's limits explain a part. The rest, which wasn't tested, is probably that real samples are off stoichiometry, and diffuse by clusters of defects or along boundaries. So diffusion in a real film may be many decades faster. The barrier wasn't checked apart from the other terms. In tests, a final mesh 1.6 times as dense moved 9 barriers by 0.01 eV on average (0.4% of their size, and 0.03 eV at most), and 21 vacancies' formation energies by 0.03 eV on average (1.4% of their size, and 0.13 eV at most). Cells of twice the size moved 14 barriers by 0.09 eV on average (3.0% of their size, and 0.39 eV at most), and 12 vacancies' formation energies by 0.07 eV on average (2.3% of their size, and 0.29 eV at most). VASP in our DFT code's place moved 7 barriers by 0.01 eV on average (0.3% of their size, and 0.02 eV at most), and 4 vacancies' formation energies by 0.01 eV on average (0.3% of their size, and 0.02 eV at most). The search can miss a lower path or form. Of 53 routes that a test searched again, twice as hard and with other potentials, 4 ended with a saddle or a resting form over 0.1 eV lower, and 2 with one that much higher, by up to 23% of the barrier. ", "host": {"name": "Mo₂C", "structure": "anti-α-PbO₂ type", "space_group": "Pbcn (60)", "r²SCAN lattice constants, Å": [4.725, 6.052, 5.209], "r²SCAN bulk modulus, GPa": 308, "supercell": "144 sites, at least 12.05 Å from their images", "formation energy, eV per atom": {"r²SCAN": -0.17, "PBEsol": -0.2, "RPBE": -0.18, "optB86b-vdW": -0.19}, "r²SCAN mean Bader charges, e": {"Mo": 0.8, "C": -1.61}, "r²SCAN chemical potentials, in eV from the pure elements'": {"Mo-rich": {"Mo": 0.0, "C": -0.51}, "C-rich": {"Mo": -0.25, "C": 0.0}}}, "values": {"migration barrier, eV": {"r²SCAN": 2.46, "PBEsol": 2.64, "RPBE": 2.48, "optB86b-vdW": 2.49, "HSE06": 2.65}, "vacancy's formation energy, eV": {"against pure Mo": {"r²SCAN": 2.52, "PBEsol": 2.93, "RPBE": 2.46, "optB86b-vdW": 2.77}, "Mo-rich": {"r²SCAN": 2.52, "PBEsol": 2.93, "RPBE": 2.46, "optB86b-vdW": 2.77}, "C-rich": {"r²SCAN": 2.27, "PBEsol": 2.63, "RPBE": 2.19, "optB86b-vdW": 2.49}}, "activation energy with equilibrium vacancies, eV": {"Mo-rich": {"r²SCAN": 4.98, "PBEsol": 5.57, "RPBE": 4.94, "optB86b-vdW": 5.26}, "C-rich": {"r²SCAN": 4.73, "PBEsol": 5.27, "RPBE": 4.67, "optB86b-vdW": 4.98}}, "directions": "That barrier is for travel within the (0 1 0) plane or any equivalent. A vacancy that goes further than 5.6 Å from the guest wasn't tried, and might open more directions at that barrier.", "migration barrier in all three dimensions (an upper bound), eV": {"r²SCAN": 2.69, "PBEsol": 2.72, "RPBE": 2.72, "optB86b-vdW": 2.57}, "agreement": "r²SCAN, PBEsol, RPBE and optB86b-vdW put the migration barrier from 2.46 to 2.64 eV, a spread of 7% of r²SCAN's value."}, "rates": {"about": "Each is log₁₀ of a rate in s⁻¹, as ν exp(−E/kT) with that functional's energy. ν is 3.9 THz, the frequency in a sine-shaped well of the limiting hop's r²SCAN height, length and mass. That leaves out the entropy and the number of equivalent hops, which can add two or more decades, and an error of 0.1 eV is 0.75 decades at 400 °C.", "one vacancy's passages over the highest saddle": {"100 °C": {"r²SCAN": -20.6, "PBEsol": -23.1, "RPBE": -20.9, "optB86b-vdW": -21.0}, "400 °C": {"r²SCAN": -5.8, "PBEsol": -7.2, "RPBE": -6.0, "optB86b-vdW": -6.1}, "800 °C": {"r²SCAN": 1.1, "PBEsol": 0.2, "RPBE": 0.9, "optB86b-vdW": 0.9}}}, "the lowest form, in r²SCAN": {"form": "The guest is on a site of Mo, 0.07 Å from its centre. Empty site: Mo (2.9 Å from the guest).", "guest's nearest atoms' distances, Å": {"C": [2.07, 2.09, 2.14]}, "guest's Bader charge, e": 0.84, "guest's Bader volume, Å³": 14.0, "guest's moment, μB": 0.0, "relaxation volume, Å³": -4.2, "atoms around the guest (x y z from it, Å)": "C -1.17 0.01 1.71; C -1.20 1.48 -0.86; C 1.20 -1.55 -0.88; Mo -2.28 -1.56 0.84; Mo 2.39 1.45 0.83; Mo -2.33 0.04 -1.77; Mo 0.10 1.36 2.61; Mo 0.00 2.97 -0.03; Mo 0.07 1.43 -2.60; Mo 2.38 -0.03 -1.78; Mo 2.43 -1.58 0.82; Mo 0.02 -1.58 -2.60; Mo 0.01 -3.05 0.00; Mo 0.02 -1.60 2.61"}, "the highest saddle, in r²SCAN": {"on a hop in which": "an atom of Mo moves 2.83 Å", "that atom's nearest atoms' distances, Å": {"C": [2.06, 2.32, 2.32], "Mo": [2.51, 2.51]}, "guest's nearest atoms' distances, Å": {"C": [2.1, 2.11, 2.14]}, "guest's Bader charge, e": 0.83, "guest's Bader volume, Å³": 14.3, "guest's moment, μB": 0.0, "relaxation volume, Å³": -2.7, "atoms around the guest (x y z from it, Å)": "C -1.19 -0.11 1.73; C -1.39 1.30 -0.91; C 1.12 -1.58 -0.90; Mo 2.30 1.40 0.82; Mo 2.31 -0.07 -1.77; Mo -0.08 2.92 -0.02; Mo -2.29 1.51 1.01; Mo -0.09 1.38 -2.59; Mo 2.35 -1.62 0.82; Mo 0.04 1.40 2.63; Mo -2.38 -1.63 0.79; Mo -0.08 -3.06 0.00; Mo -0.07 -1.59 -2.64; Mo -0.05 -1.63 2.62"}, "path": {"about": "Energies here are r²SCAN's with the quicker settings, over form A, which is the lowest with the final ones. These hops can be repeated without end, and each round advances the guest by 2.36 Å along [1 0 0] on average.", "forms": {"A": {"energy, eV": 0.0, "form": "The guest is on a site of Mo, 0.07 Å from its centre. Empty site: Mo (2.9 Å from the guest)."}, "B": {"energy, eV": 0.0, "form": "The guest is on a site of Mo, 0.09 Å from its centre. Empty site: Mo (3.0 Å from the guest)."}, "C": {"energy, eV": 0.0, "form": "The guest is on a site of Mo, 0.01 Å from its centre. Empty site: Mo (4.7 Å from the guest)."}, "D": {"energy, eV": 0.0, "form": "The guest is on a site of Mo, 0.07 Å from its centre. Empty site: Mo (2.9 Å from the guest)."}, "E": {"energy, eV": 0.0, "form": "The guest is on a site of Mo, 0.04 Å from its centre. Empty site: Mo (2.9 Å from the guest)."}, "F": {"energy, eV": 0.0, "form": "The guest is on a site of Mo, 0.01 Å from its centre. Empty site: Mo (5.6 Å from the guest)."}, "G": {"energy, eV": 0.0, "form": "The guest is on a site of Mo, 0.02 Å from its centre. Empty site: Mo (4.1 Å from the guest)."}, "H": {"energy, eV": 0.0, "form": "The guest is on a site of Mo, 0.03 Å from its centre. Empty site: Mo (3.0 Å from the guest)."}}, "hops": [{"from": "B", "to": "C", "in which": "an atom of Mo moves 2.83 Å", "top, eV": 2.43}, {"from": "C", "to": "D", "in which": "an atom of Mo moves 2.9 Å", "top, eV": 2.41}, {"from": "D", "to": "E", "in which": "the guest moves 2.9 Å", "top, eV": 2.41}, {"from": "E", "to": "F", "in which": "an atom of Mo moves 2.83 Å", "top, eV": 2.43}, {"from": "F", "to": "G", "in which": "an atom of Mo moves 2.9 Å", "top, eV": 2.41}, {"from": "G", "to": "H", "in which": "an atom of Mo moves 2.9 Å", "top, eV": 2.41}, {"from": "H", "to": "D", "in which": "an atom of Mo moves 2.83 Å", "top, eV": 2.43}, {"from": "D", "to": "C", "in which": "an atom of Mo moves 2.9 Å", "top, eV": 2.41}, {"from": "C", "to": "B", "in which": "an atom of Mo moves 2.83 Å", "top, eV": 2.43}]}, "run_times": ["r²SCAN relaxation of the perfect supercell, in our DFT code (144 atoms): 133 s on 16 vCPUs (AMD EPYC).", "r²SCAN single points at the full cutoff, on the fine mesh with a search for lower electronic states, and on the coarse mesh, in our DFT code, 7 runs (143 to 144 atoms): 581 to 1,220 s each on 32 vCPUs (AMD EPYC).", "single points in PBEsol, RPBE, optB86b-vdW, in our DFT code, 3 runs (143 to 144 atoms): 348 to 2,928 s each on 8 vCPUs (AMD EPYC).", "relaxations of a reference crystal or molecule in each functional, in our DFT code, 6 runs (1 to 12 atoms): 5 to 66 s each on 8 vCPUs (AMD EPYC, Intel Xeon).", "a search for forms and paths with the learned potential PET-OMat-S 1.0, which only proposes structures (143 atoms): 1,561 s on 8 vCPUs (AMD EPYC).", "a stretch of the search for the lowest path, which is many r²SCAN relaxations and elastic bands, in our DFT code, 6 runs (143 atoms): 2,481 to 3,463 s each on 16 vCPUs (AMD EPYC).", "r²SCAN single points at the full cutoff, on the fine mesh with a search for lower electronic states, and on the coarse mesh, in our DFT code, 2 runs (143 atoms): 1,322 to 1,344 s each on 16 vCPUs (AMD EPYC).", "single points in HSE06, in our DFT code (143 atoms): 66 s on one H200.", "a search for single sites' forms with the learned potential PET-OMat-S 1.0, which only proposes structures (143 atoms): 343 s on 4 vCPUs (Intel Xeon).", "r²SCAN relaxations of one site, in our DFT code (143 atoms): 1,645 s on 8 vCPUs (AMD EPYC)."]}